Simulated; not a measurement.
{"formula": "Gd4VO4Se4", "space_group": "C2/m", "property": "electric field gradients and quadrupole couplings", "method": {"name": "r²SCAN", "program": "dft", "known_error": "In our tests on 74 crystals, none a known magnet or with a U, 83 quadrupole couplings lay typically 10% from the measured ones, but small ones can be far off, and in four salts with nearly degenerate d orbitals Fe's Mössbauer splittings were mostly 1.6 to 3 times too large."}, "notes": ["The gradients are for atoms at rest. Vzz is the tensor's principal value of largest size. A coupling is the size of eQVzz/h, for the isotope's tabulated quadrupole moment Q (Stone, IAEA, INDC(NDS)-0833, 2021). A site's number counts its element's sites in the structure's order.", "Spin–orbit coupling is left out, which can move the gradients at and beside Gd. In our tests it moved some heavy elements' by next to nothing, and Bi's in Bi₂Se₃ by over half.", "The gradient at Gd1 and Gd2 is less sure than the known error says: in our tests on three metals, Gd's was 0.4 to 1.6 times the measured one.", "The gradients are those of the magnetic state, whose order, uneven filling of the orbitals or slight distortion can give a site a gradient or an asymmetry that the structure's symmetry forbids. Where it makes a site's atoms differ, the largest is given. An NQR line leaves out the hyperfine field of that order, which would split it.", "The remaining notes are on the crystal's structure and ground state.", "r²SCAN can choose the wrong magnetic order, or give one to a crystal that really has none."], "caution": "Some of these results are doubtful; see the notes after them.", "values": {"sites": {"Gd1": {"Vzz_1e21_V_per_m2": -10.2, "asymmetry": 0.94, "isotope": "155Gd", "quadrupole_coupling_size_MHz": 314, "highest_NQR_line_MHz": 179}, "Gd2": {"Vzz_1e21_V_per_m2": 14.8, "asymmetry": 0.3, "isotope": "155Gd", "quadrupole_coupling_size_MHz": 454, "highest_NQR_line_MHz": 230}, "V": {"Vzz_1e21_V_per_m2": -4.98, "asymmetry": 0.02, "Vzz_axis": "towards a neighbouring O", "isotope": "51V", "quadrupole_coupling_size_MHz": 6.26, "highest_NQR_line_MHz": 1.34}, "O1": {"Vzz_1e21_V_per_m2": 0.93, "asymmetry": 0.8, "isotope": "17O", "quadrupole_coupling_size_MHz": 0.578, "highest_NQR_line_MHz": 0.158}, "O2": {"Vzz_1e21_V_per_m2": 0.85, "asymmetry": 0.4, "isotope": "17O", "quadrupole_coupling_size_MHz": 0.524, "highest_NQR_line_MHz": 0.153}, "Se1": {"Vzz_1e21_V_per_m2": 3.39, "asymmetry": 0.58}, "Se2": {"Vzz_1e21_V_per_m2": -9.01, "asymmetry": 0.47}}}, "structure": {"cell": {"a": 15.911, "b": 3.774, "c": 9.574, "beta": 118.22}, "sites": [["Gd", "4i", 0.2228, 0, 0.3226], ["Gd", "4i", 0.4757, 0, 0.6705], ["V", "2a", 0, 0, 0], ["O", "4i", 0.0503, 0, 0.2162], ["O", "4i", 0.318, 0, 0.5917], ["Se", "4i", 0.1161, 0, 0.6327], ["Se", "4i", 0.3812, 0, 0.9836]], "relaxed_in": "r²SCAN", "starting_structure": "a calculated one from the Open Quantum Materials Database"}, "ground_state": {"method": "r²SCAN", "program": "dft", "energy_above_hull_meV_per_atom": 0, "magnetic_order": "ferrimagnetic", "kind_of_order_is_decided_in_this_method": false}, "notes_on_the_results": {"notes": ["By Löwdin's projections, V's d orbitals hold 3.42 electrons, and dxy + dx²−y² − (dxz + dyz)/2 − dz² is +0.73, with z along the axis of Vzz. These counts move charge from anions to cations, so they compare only between sites with like neighbours, and to about 0.03 electron. A positive imbalance makes Vzz more positive, but uneven p orbitals, which aren't counted, often outweigh it.", "Where the asymmetry is near 1, Vzz's sign and axis say little.", "The remaining notes are on the crystal's structure and ground state.", "The magnetic order is undecided, since the lowest states are too close to rank with confidence.", "Without a U, the gap in r²SCAN of a compound with moments on an open d shell can be several times too narrow."]}, "run_times": {"this_property": ["r²SCAN single point with electric field gradients (13 atoms, 144 k-points, spin-polarised): 58 s on 16 vCPUs (Intel Xeon).", "r²SCAN single point (13 atoms, 144 k-points, spin-polarised): 23 s on 16 vCPUs (AMD EPYC).", "Together these used 22 vCPU-minutes."]}}